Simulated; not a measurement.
{"formula": "Ba6AuAs", "space_group": "P-31c", "property": "Mössbauer parameters", "of": {"nucleus": "197Au"}, "method": {"name": "r²SCAN", "program": "dft", "known_error": "Those of linear gold(I) were 11 to 38% too small, and those of square-planar gold(III) up to 1.9 mm/s off, most of all where the measured one is near zero. These runs use the DFT code's usual PAW data, as the ground state did."}, "notes": ["The hyperfine field rests on the calculated magnetic order, leaves out its orbital and dipolar parts, which can be as large, and isn't given as a value. It has hardly been tested at this nucleus, and may be several times off.", "Spin–orbit coupling is left out, which can move the gradients at and beside Au. In our tests it moved some heavy elements' by next to nothing, and Bi's in Bi₂Se₃ by over half.", "The gradients are those of the magnetic state, whose order, uneven filling of the orbitals or slight distortion can give a site a gradient or an asymmetry that the structure's symmetry forbids.", "The line was fitted to shifts from −1.47 to +2.45 mm/s, so one outside that range may be further off.", "The remaining notes are on the crystal's structure and ground state.", "r²SCAN can give a metal moments that are too large, or that the real one lacks, and can choose the wrong order."], "caution": "The crystal's structure or ground state is in some doubt; see the notes after the results.", "values": {"sites": {"Au": {"isomer_shift_mm_per_s": null, "quadrupole_splitting_mm_per_s": -0.2, "Vzz_1e21_V_per_m2": -1.88, "asymmetry": 0, "Vzz_axis": "along c", "contact_hyperfine_field_T": null}}}, "structure": {"cell": {"a": 8.049, "c": 15.532}, "sites": [["Ba", "12i", 0.0048, 0.3272, 0.1252], ["Au", "2c", "1/3", "2/3", 0.25], ["As", "2b", 0, 0, 0]], "relaxed_in": "r²SCAN", "starting_structure": "a calculated one from the Alexandria database"}, "ground_state": {"method": "r²SCAN", "program": "dft", "energy_above_hull_meV_per_atom": null, "magnetic_order": "ferromagnetic", "kind_of_order_is_decided_in_this_method": false}, "notes_on_the_results": {"notes": ["The parameters are for atoms at rest. Velocities are for the γ ray of 77.3 keV. The splitting has the sign of eQVzz, for the ground level's tabulated quadrupole moment Q of +547 mb (Stone, IAEA, INDC(NDS)-0833, 2021).", "At Au the isomer shift comes out as +8.39 mm/s.", "At Au the calculation gives a contact hyperfine field of +70.3 T, counted as positive along the crystal's net spin moment.", "The isomer shift is against a source in Pt, from the density at the nucleus by a straight line that is fitted to the measured shifts of 12 sites. It misses those by nearly a fifth of their range, so the shift isn't given as a value.", "The remaining notes are on the crystal's structure and ground state.", "The magnetic order is undecided, since no order with opposed spins was tried.", "We don't give the energy above the hull, which is in doubt."]}, "run_times": {"this_property": ["r²SCAN single point with electric field gradients (16 atoms, 256 k-points, spin-polarised): 1.8 min on 16 vCPUs (Intel Xeon).", "r²SCAN single point with electric field gradients on a coarser k-mesh as a check (16 atoms, 144 k-points, spin-polarised): 4.8 min on 16 vCPUs (Intel Xeon).", "Together these used 1.7 vCPU-hours."]}}